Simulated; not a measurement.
{"formula": "Tl3Y2BiS6", "space_group": "C2/m", "property": "refractive index and optical absorption", "method": {"name": "r²SCAN+rVV10 by independent particles, moved to HSE06's gap, without excitons, local fields, phonons or spin–orbit coupling", "program": "dft", "known_error": "In our tests on 54 crystals with direct gaps over 1.2 eV, it missed the refractive index measured below the gap by 3% on average, while Abbe numbers were about a quarter too high, and absorption near the edge was often only half the measured."}, "notes": ["If p, d or f levels of Tl and Bi form a band edge, spin–orbit coupling mixes them, which can brighten a weak or forbidden transition, though not one that parity forbids.", "The onsets share the error of HSE06's gap. In our tests on 56 compounds of Tl, Pb or Bi, HSE06 without spin–orbit coupling missed the measured gap by 0.5 eV on average, and was usually too wide.", "Coordinates of k are in the reciprocal axes of the conventional cell.", "The remaining notes are on the crystal's structure and ground state.", "Without spin–orbit coupling, the gap in r²SCAN+rVV10 of a compound of Pb, Bi or Po can be far wider than the real one, as it is in PbTe and Bi₂Te₃.", "With spin–orbit coupling a gap in r²SCAN+rVV10 is usually too narrow, so it needn't be nearer the real one than the gap without."], "caution": "Some of these results are doubtful; see the notes after them.", "values": {"refractive_index_at_long_wavelengths": 2.85, "electronic_permittivity": 8.14, "refractive_index_at_589_nm": 3.21, "refractive_index_at_589_nm_by_polarisation": {"along b": 3.17, "at 31° from a": 3.2, "at 14° from c": 3.25}, "birefringence_at_long_wavelengths": 0.058, "birefringence_at_589_nm": 0.076, "abbe_number": null, "onset_of_direct_absorption_at_1_per_μm_eV": 2.44, "onset_above_band_gap_eV": 0.89, "onset_of_direct_absorption_at_10_per_μm_eV": 2.81, "direct_absorption_at_589_nm_per_μm": 0, "efficiency_of_an_ideal_solar_cell_0.5_μm_thick_by_direct_absorption_percent": 7.9}, "structure": {"cell": {"a": 6.983, "b": 12.097, "c": 7.778, "beta": 107.41}, "sites": [["Tl", "2a", 0, 0, 0], ["Tl", "4g", 0, 0.3342, 0], ["Y", "4h", 0, 0.1667, 0.5], ["Bi", "2d", 0, 0.5, 0.5], ["S", "4i", 0.2264, 0, 0.7031], ["S", "8j", 0.2386, 0.3293, 0.7036]], "relaxed_in": "r²SCAN+rVV10", "starting_structure": "a calculated one from the Alexandria database"}, "ground_state": {"method": "r²SCAN+rVV10", "program": "dft", "energy_above_hull_meV_per_atom": 0, "magnetic_order": "none"}, "notes_on_the_results": {"notes": ["Every transition is moved up by 0.32 eV, which makes the least direct gap 2.38 eV, as in HSE06. The band gap in HSE06 is 1.56 eV, and without phonons nothing is absorbed between the two.", "The transition across r²SCAN+rVV10's least direct gap, at the zone-boundary point k = (0, 1, 0), is weak: its Kane energy 2|p|²/m is 0.85 eV, as a mean over polarisations. The first transition at that point whose mean Kane energy is 1 eV or more lies 0.04 eV higher.", "The polarisations' onsets lie close together: their spread, from where one reaches 1 per μm to where all do, is 0.07 eV.", "Up to 9 eV, the mean ε₂, smoothed by 0.1 eV, has a peak of 15 at 4.3 eV.", "The mean index rises by 0.4721 from 656 to 486 nm, for an Abbe number of 4.7, which doesn't count, since the crystal absorbs at or near those wavelengths.", "Sunlight (AM1.5G) offers 27.0 mA/cm² above the band gap of 1.56 eV, of which a film 500 nm thick on a mirror, with no reflection at its front, absorbs 7.0 by direct transitions. With only the radiative loss of a perfect absorber with that gap, a film's efficiency would be 7.9%. With so indirect a gap a real film also absorbs with a phonon's help, as silicon does, and could be far more efficient.", "Spin–orbit coupling, which is left out, narrows the least direct gap by 0.37 eV, and may move the onsets by as much. The absorption at 589 nm could then be much stronger. A solar cell's efficiency could be far from this one."]}, "run_times": {"this_property": ["HSE06 single point with band energies (12 atoms, 48 k-points, bands at 2 k-points): 22 s on 16 vCPUs (AMD EPYC).", "r²SCAN+rVV10 single point with independent-particle optics (12 atoms, 4×4×4 k-mesh, 123 bands, k·p interpolation between the k-points): 69 s on 4 vCPUs (AMD EPYC).", "r²SCAN+rVV10 single point with independent-particle optics (12 atoms, 4×4×4 k-mesh, 1 k-point for the optics, 32 empty bands): 27 s on 4 vCPUs (AMD EPYC).", "Together these used 12 vCPU-minutes."]}}